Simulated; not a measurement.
{"formula": "LiFe2Cl6", "space_group": "C2", "property": "electric field gradients and quadrupole couplings", "method": {"name": "r²SCAN+U+rVV10 (U = 2.5 eV on Fe)", "program": "dft", "known_error": "In our tests on 74 crystals, none a known magnet or with a U, 83 quadrupole couplings lay typically 10% from the measured ones, but small ones can be far off, and in four salts with nearly degenerate d orbitals Fe's Mössbauer splittings were mostly 1.6 to 3 times too large."}, "notes": ["The gradients are for atoms at rest. Vzz is the tensor's principal value of largest size. A coupling is the size of eQVzz/h, for the isotope's tabulated quadrupole moment Q (Stone, IAEA, INDC(NDS)-0833, 2021). A site's number counts its element's sites in the structure's order.", "The gradients are those of the magnetic state, whose order, uneven filling of the orbitals or slight distortion can give a site a gradient or an asymmetry that the structure's symmetry forbids. Where it makes a site's atoms differ, the largest is given. An NQR line leaves out the hyperfine field of that order, which would split it.", "The remaining notes are on the crystal's structure and ground state.", "In our tests on five chlorides and bromides, the gap in r²SCAN with a U was up to 1.5 eV too narrow.", "r²SCAN+U+rVV10 can choose the wrong magnetic order, or give one to a crystal that really has none.", "With a U, an order of the d orbitals can distort a crystal far more than it really does."], "caution": "Some of these results are doubtful; see the notes after them.", "structure": {"cell": {"a": 12.239, "b": 11.048, "c": 6.395, "beta": 100.33}, "sites": [["Li", "2a", 0, 0, 0], ["Li", "2b", 0, 0.2004, 0.5], ["Fe", "4c", 0.1934, 0.5137, 0.5541], ["Fe", "4c", 0.2063, 0.7016, 0.0466], ["Cl", "4c", 0.1076, 0.1795, 0.8616], ["Cl", "4c", 0.1183, 0.8541, 0.8618], ["Cl", "4c", 0.1238, 0.0177, 0.3776], ["Cl", "4c", 0.1286, 0.353, 0.3743], ["Cl", "4c", 0.1286, 0.6773, 0.3662], ["Cl", "4c", 0.1311, 0.5202, 0.8625]], "relaxed_in": "r²SCAN+U+rVV10 (U = 2.5 eV on Fe)", "starting_structure": "a calculated one from the Alexandria database"}, "values": {"sites": {"Li1": {"Vzz_1e21_V_per_m2": 0.084, "asymmetry": 0.01, "isotope": "7Li", "quadrupole_coupling_size_MHz": 0.081, "highest_NQR_line_MHz": 0.041}, "Li2": {"Vzz_1e21_V_per_m2": -0.089, "asymmetry": 0.12, "isotope": "7Li", "quadrupole_coupling_size_MHz": 0.086, "highest_NQR_line_MHz": 0.043}, "Fe1": {"Vzz_1e21_V_per_m2": -2.7, "asymmetry": 0.55}, "Fe2": {"Vzz_1e21_V_per_m2": 12.9, "asymmetry": 0.33}, "Cl1": {"Vzz_1e21_V_per_m2": 8.91, "asymmetry": 0.48, "Vzz_axis": "towards a neighbouring Fe", "isotope": "35Cl", "quadrupole_coupling_size_MHz": 17.6, "highest_NQR_line_MHz": 9.13}, "Cl2": {"Vzz_1e21_V_per_m2": 9.5, "asymmetry": 0.23, "Vzz_axis": "towards a neighbouring Fe", "isotope": "35Cl", "quadrupole_coupling_size_MHz": 18.8, "highest_NQR_line_MHz": 9.47}, "Cl3": {"Vzz_1e21_V_per_m2": 10.4, "asymmetry": 0.22, "Vzz_axis": "towards a neighbouring Fe", "isotope": "35Cl", "quadrupole_coupling_size_MHz": 20.6, "highest_NQR_line_MHz": 10.4}, "Cl4": {"Vzz_1e21_V_per_m2": 10.3, "asymmetry": 0.19, "Vzz_axis": "towards a neighbouring Fe", "isotope": "35Cl", "quadrupole_coupling_size_MHz": 20.4, "highest_NQR_line_MHz": 10.3}, "Cl5": {"Vzz_1e21_V_per_m2": 10.1, "asymmetry": 0.92, "Vzz_axis": "at 21° to its shortest bond (to Fe)", "isotope": "35Cl", "quadrupole_coupling_size_MHz": 20.0, "highest_NQR_line_MHz": 11.3}, "Cl6": {"Vzz_1e21_V_per_m2": 9.13, "asymmetry": 0.92, "Vzz_axis": "at 20° to its shortest bond (to Fe)", "isotope": "35Cl", "quadrupole_coupling_size_MHz": 18.0, "highest_NQR_line_MHz": 10.2}}}, "ground_state": {"method": "r²SCAN+U+rVV10", "program": "dft", "energy_above_hull_meV_per_atom": 74, "magnetic_order": "antiferromagnetic", "kind_of_order_is_decided_in_this_method": false}, "notes_on_the_results": {"notes": ["By Löwdin's projections, Cl3's p orbital along the axis of Vzz holds 1.75 electrons, and the two across it 1.91 each on average; Cl4's p orbital along the axis of Vzz holds 1.74 electrons, and the two across it 1.90 each on average; Cl5's p orbital along the axis of Vzz holds 1.75 electrons, and the two across it 1.89 each on average. These counts move charge from anions to cations, so they compare only between sites with like neighbours, and to about 0.03 electron. In our tests an imbalance of under 0.2 electron followed the gradient poorly.", "Where the asymmetry is near 1, Vzz's sign and axis say little.", "The remaining notes are on the crystal's structure and ground state.", "The crystal's relaxation moved far from the starting structure.", "The crystal's relaxation began in space group C2/c with 18 atoms in the primitive cell, and didn't keep that symmetry.", "The magnetic order is undecided, since the lowest states are too close to rank with confidence.", "The gap depends on the order: in r²SCAN+U+rVV10 and on the same k-points, another state, with a net moment of 1.0 μB per formula unit, has a gap that is 0.05 eV narrower.", "The electrons with a U may settle in several states, and this is the lowest that a search found in this cell."]}, "run_times": {"this_property": ["r²SCAN+U+rVV10 single point with electric field gradients (18 atoms, 90 k-points, spin-polarised): 2.4 min on 16 vCPUs (Intel Xeon).", "r²SCAN+U+rVV10 single point (18 atoms, 90 k-points, spin-polarised): 89 s on 16 vCPUs (AMD EPYC).", "Together these used 62 vCPU-minutes."]}}